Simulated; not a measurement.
{"formula": "K2Zr3OF12", "space_group": "R-3m", "property": "infrared spectrum", "method": {"name": "r²SCAN, from the harmonic vibrations at Γ and the Born charges", "program": "dft", "known_error": "In our tests of r²SCAN on 200 measured infrared and Raman lines of 41 crystals, half of the frequencies were within 1.6% and nine in ten within 7%, soft ones worst, but no intensity was compared with a measurement."}, "notes": ["By symmetry, the optical modes are 11A1g + 17Eg, seen in Raman spectra alone; 13A2u + 18Eu, seen in infrared spectra alone; and 5A1u + 6A2g, seen in neither.", "Only a few kinds of bond are examined in naming a mode's motion, so it may also stretch others.", "The lines are at their harmonic, transverse frequencies. Stability away from Γ wasn't calculated. Intensities are areas, averaged over directions and for a mole of the formula as it's written. A relative one has the largest as 100, and is null where symmetry forbids the line. Brackets give the direction of the field that is absorbed. Only the main shares of the kinetic energy are given.", "The remaining notes are on the crystal's structure and ground state.", "The gap of a halide in r²SCAN is typically 25 to 35% too narrow, by our tests."], "structure": {"cell": {"a": 7.697, "c": 28.701}, "sites": [["K", "3a", 0, 0, 0], ["K", "3b", 0, 0, 0.5], ["K", "6c", 0, 0, 0.1371], ["Zr", "18h", 0.1513, 0.8487, 0.2707], ["O", "6c", 0, 0, 0.286], ["F", "18f", 0.349, 0, 0], ["F", "18h", 0.1118, 0.8882, 0.5914], ["F", "18h", 0.1442, 0.8558, 0.2016], ["F", "18h", 0.162, 0.838, 0.9228]], "relaxed_in": "r²SCAN", "starting_structure": "a measured one from the Crystallography Open Database"}, "values": {"infrared_active_lines": 31, "strongest_line_cm-1": 470, "its_intensity_km_per_mol": 1280, "total_intensity_km_per_mol": 6863, "highest_polar_longitudinal_frequency_cm-1": 688, "lines": [{"frequency_cm-1": 56, "symmetry": "A2u (∥ c)", "relative_intensity": 1, "raman_active": false, "kinetic_energy": "K 94%"}, {"frequency_cm-1": 70, "symmetry": "Eg", "relative_intensity": null, "raman_active": true, "kinetic_energy": "Zr 49%, F 45%"}, {"frequency_cm-1": 80, "symmetry": "Eu (⊥ c)", "relative_intensity": 6, "raman_active": false, "kinetic_energy": "K 77%, F 19%"}, {"frequency_cm-1": 92, "symmetry": "Eg", "relative_intensity": null, "raman_active": true, "kinetic_energy": "K 83%"}, {"frequency_cm-1": 103, "symmetry": "Eu (⊥ c)", "relative_intensity": 0, "raman_active": false, "kinetic_energy": "Zr 46%, K 33%, F 21%"}, {"frequency_cm-1": 110, "symmetry": "A1u", "relative_intensity": null, "raman_active": false, "kinetic_energy": "Zr 67%, F 33%"}, {"frequency_cm-1": 112, "symmetry": "A2u (∥ c)", "relative_intensity": 0, "raman_active": false, "kinetic_energy": "K 74%, F 25%"}, {"frequency_cm-1": 118, "symmetry": "Eg", "relative_intensity": null, "raman_active": true, "kinetic_energy": "F 92%"}, {"frequency_cm-1": 124, "symmetry": "Eu (⊥ c)", "relative_intensity": 7, "raman_active": false, "kinetic_energy": "K 54%, F 42%"}, {"frequency_cm-1": 127, "symmetry": "A1g", "relative_intensity": null, "raman_active": true, "kinetic_energy": "K 84%"}, {"frequency_cm-1": 128, "symmetry": "A2g", "relative_intensity": null, "raman_active": false, "kinetic_energy": "F 57%, Zr 43%"}, {"frequency_cm-1": 132, "symmetry": "Eu (⊥ c)", "relative_intensity": 0, "raman_active": false, "kinetic_energy": "F 44%, K 41%"}, {"frequency_cm-1": 140, "symmetry": "A2u (∥ c)", "relative_intensity": 15, "raman_active": false, "kinetic_energy": "K 85%"}, {"frequency_cm-1": 145, "symmetry": "A2g", "relative_intensity": null, "raman_active": false, "kinetic_energy": "F 96%"}, {"frequency_cm-1": 153, "symmetry": "A2u (∥ c)", "relative_intensity": 1, "raman_active": false, "kinetic_energy": "F 74%, K 24%"}, {"frequency_cm-1": 153, "symmetry": "Eu (⊥ c)", "relative_intensity": 0, "raman_active": false, "kinetic_energy": "K 47%, F 39%"}, {"frequency_cm-1": 154, "symmetry": "Eg", "relative_intensity": null, "raman_active": true, "kinetic_energy": "F 72%, Zr 25%"}, {"frequency_cm-1": 167, "symmetry": "Eu (⊥ c)", "relative_intensity": 54, "raman_active": false, "kinetic_energy": "F 66%, Zr 23%"}, {"frequency_cm-1": 172, "symmetry": "Eg", "relative_intensity": null, "raman_active": true, "kinetic_energy": "F 74%, Zr 23%"}, {"frequency_cm-1": 173, "symmetry": "A1g", "relative_intensity": null, "raman_active": true, "kinetic_energy": "Zr 50%, F 35%"}, {"frequency_cm-1": 175, "symmetry": "A2g", "relative_intensity": null, "raman_active": false, "kinetic_energy": "F 54%, Zr 46%"}, {"frequency_cm-1": 181, "symmetry": "A1g", "relative_intensity": null, "raman_active": true, "kinetic_energy": "F 84%"}, {"frequency_cm-1": 187, "symmetry": "A1u", "relative_intensity": null, "raman_active": false, "kinetic_energy": "F 92%"}, {"frequency_cm-1": 195, "symmetry": "Eu (⊥ c)", "relative_intensity": 20, "raman_active": false, "kinetic_energy": "F 75%"}, {"frequency_cm-1": 196, "symmetry": "Eg", "relative_intensity": null, "raman_active": true, "kinetic_energy": "F 89%"}, {"frequency_cm-1": 207, "symmetry": "Eu (⊥ c)", "relative_intensity": 0, "raman_active": false, "kinetic_energy": "F 85%"}, {"frequency_cm-1": 218, "symmetry": "A2u (∥ c)", "relative_intensity": 0, "raman_active": false, "kinetic_energy": "F 69%, O 26%"}, {"frequency_cm-1": 221, "symmetry": "Eg", "relative_intensity": null, "raman_active": true, "kinetic_energy": "Zr 53%, F 45%"}, {"frequency_cm-1": 224, "symmetry": "A2u (∥ c)", "relative_intensity": 0, "raman_active": false, "kinetic_energy": "F 62%, Zr 18%, O 15%"}, {"frequency_cm-1": 225, "symmetry": "A1g", "relative_intensity": null, "raman_active": true, "kinetic_energy": "F 64%, O 25%"}, {"frequency_cm-1": 241, "symmetry": "Eu (⊥ c)", "relative_intensity": 44, "raman_active": false, "kinetic_energy": "F 56%, Zr 40%"}, {"frequency_cm-1": 251, "symmetry": "Eg", "relative_intensity": null, "raman_active": true, "kinetic_energy": "F 74%, Zr 25%"}, {"frequency_cm-1": 252, "symmetry": "Eu (⊥ c)", "relative_intensity": 1, "raman_active": false, "kinetic_energy": "F 86%"}, {"frequency_cm-1": 264, "symmetry": "Eg", "relative_intensity": null, "raman_active": true, "kinetic_energy": "F 69%, Zr 29%"}, {"frequency_cm-1": 278, "symmetry": "A1g", "relative_intensity": null, "raman_active": true, "kinetic_energy": "F 85%"}, {"frequency_cm-1": 283, "symmetry": "Eg", "relative_intensity": null, "raman_active": true, "kinetic_energy": "F 87%"}, {"frequency_cm-1": 290, "symmetry": "Eu (⊥ c)", "relative_intensity": 0, "raman_active": false, "kinetic_energy": "F 94%"}, {"frequency_cm-1": 293, "symmetry": "A1u", "relative_intensity": null, "raman_active": false, "kinetic_energy": "F 97%", "motion": "stretches Zr–F"}, {"frequency_cm-1": 301, "symmetry": "A2g", "relative_intensity": null, "raman_active": false, "kinetic_energy": "F 99%", "motion": "stretches Zr–F"}, {"frequency_cm-1": 304, "symmetry": "A2u (∥ c)", "relative_intensity": 5, "raman_active": false, "kinetic_energy": "F 88%"}, {"frequency_cm-1": 313, "symmetry": "A2u (∥ c)", "relative_intensity": 14, "raman_active": false, "kinetic_energy": "F 68%, Zr 28%"}, {"frequency_cm-1": 317, "symmetry": "A1g", "relative_intensity": null, "raman_active": true, "kinetic_energy": "F 76%, Zr 24%"}, {"frequency_cm-1": 319, "symmetry": "Eu (⊥ c)", "relative_intensity": 35, "raman_active": false, "kinetic_energy": "F 97%", "motion": "stretches Zr–F"}, {"frequency_cm-1": 334, "symmetry": "Eg", "relative_intensity": null, "raman_active": true, "kinetic_energy": "F 92%", "motion": "stretches Zr–F"}, {"frequency_cm-1": 336, "symmetry": "Eu (⊥ c)", "relative_intensity": 58, "raman_active": false, "kinetic_energy": "F 90%", "motion": "stretches Zr–F"}, {"frequency_cm-1": 339, "symmetry": "A1u", "relative_intensity": null, "raman_active": false, "kinetic_energy": "F 81%, Zr 19%", "motion": "stretches Zr–F"}, {"frequency_cm-1": 340, "symmetry": "A2u (∥ c)", "relative_intensity": 0, "raman_active": false, "kinetic_energy": "F 81%"}, {"frequency_cm-1": 341, "symmetry": "A2g", "relative_intensity": null, "raman_active": false, "kinetic_energy": "F 99%", "motion": "stretches Zr–F"}, {"frequency_cm-1": 341, "symmetry": "A1g", "relative_intensity": null, "raman_active": true, "kinetic_energy": "F 72%, Zr 15%"}, {"frequency_cm-1": 368, "symmetry": "Eg", "relative_intensity": null, "raman_active": true, "kinetic_energy": "F 69%, Zr 26%", "motion": "stretches Zr–F"}, {"frequency_cm-1": 387, "symmetry": "A1g", "relative_intensity": null, "raman_active": true, "kinetic_energy": "Zr 52%, F 40%"}, {"frequency_cm-1": 387, "symmetry": "Eu (⊥ c)", "relative_intensity": 32, "raman_active": false, "kinetic_energy": "F 95%", "motion": "stretches Zr–F"}, {"frequency_cm-1": 401, "symmetry": "A1u", "relative_intensity": null, "raman_active": false, "kinetic_energy": "F 96%", "motion": "stretches Zr–F"}, {"frequency_cm-1": 401, "symmetry": "Eg", "relative_intensity": null, "raman_active": true, "kinetic_energy": "F 93%", "motion": "stretches Zr–F"}, {"frequency_cm-1": 402, "symmetry": "A2u (∥ c)", "relative_intensity": 5, "raman_active": false, "kinetic_energy": "F 79%, Zr 18%"}, {"frequency_cm-1": 411, "symmetry": "A1g", "relative_intensity": null, "raman_active": true, "kinetic_energy": "F 58%, O 36%"}, {"frequency_cm-1": 422, "symmetry": "A2u (∥ c)", "relative_intensity": 1, "raman_active": false, "kinetic_energy": "O 39%, Zr 37%, F 23%"}, {"frequency_cm-1": 423, "symmetry": "A2g", "relative_intensity": null, "raman_active": false, "kinetic_energy": "F 94%", "motion": "stretches Zr–F"}, {"frequency_cm-1": 424, "symmetry": "Eu (⊥ c)", "relative_intensity": 30, "raman_active": false, "kinetic_energy": "F 60%, Zr 39%", "motion": "stretches Zr–F"}, {"frequency_cm-1": 448, "symmetry": "Eg", "relative_intensity": null, "raman_active": true, "kinetic_energy": "F 94%", "motion": "stretches Zr–F"}, {"frequency_cm-1": 470, "symmetry": "A2u (∥ c)", "relative_intensity": 100, "raman_active": false, "kinetic_energy": "F 78%, Zr 21%", "motion": "stretches Zr–F"}, {"frequency_cm-1": 470, "symmetry": "Eu (⊥ c)", "relative_intensity": 39, "raman_active": false, "kinetic_energy": "F 86%", "motion": "stretches Zr–F"}, {"frequency_cm-1": 489, "symmetry": "Eg", "relative_intensity": null, "raman_active": true, "kinetic_energy": "F 96%", "motion": "stretches Zr–F"}, {"frequency_cm-1": 515, "symmetry": "A1g", "relative_intensity": null, "raman_active": true, "kinetic_energy": "F 98%", "motion": "stretches Zr–F"}, {"frequency_cm-1": 520, "symmetry": "Eu (⊥ c)", "relative_intensity": 18, "raman_active": false, "kinetic_energy": "F 83%", "motion": "stretches Zr–F"}, {"frequency_cm-1": 522, "symmetry": "Eg", "relative_intensity": null, "raman_active": true, "kinetic_energy": "F 75%, Zr 16%", "motion": "stretches Zr–F"}, {"frequency_cm-1": 535, "symmetry": "A2u (∥ c)", "relative_intensity": 12, "raman_active": false, "kinetic_energy": "F 98%", "motion": "stretches Zr–F"}, {"frequency_cm-1": 594, "symmetry": "A1g", "relative_intensity": null, "raman_active": true, "kinetic_energy": "F 71%, Zr 28%", "motion": "stretches Zr–F"}, {"frequency_cm-1": 661, "symmetry": "Eu (⊥ c)", "relative_intensity": 33, "raman_active": false, "kinetic_energy": "O 75%, F 23%", "motion": "stretches Zr–O"}, {"frequency_cm-1": 667, "symmetry": "Eg", "relative_intensity": null, "raman_active": true, "kinetic_energy": "O 77%, F 21%", "motion": "stretches Zr–O"}]}, "ground_state": {"method": "r²SCAN", "program": "dft", "energy_above_hull_meV_per_atom": 0, "magnetic_order": "none"}, "notes_on_the_results": {"notes": ["The Born charges, as means over directions and each element's atoms, are 1.27 for K, 4.69 for Zr, −2.12 for O and −1.21 for F. A line's dipole needn't follow from the mean Born charges, since their principal values run from 0.88 to 1.50 for K, from 3.91 to 5.68 for Zr, from −2.73 to −0.90 for O and from −2.71 to −0.62 for F."]}, "run_times": {"this_property": ["r²SCAN DFPT Γ-point phonons, permittivity and Born charges with their ground state (36 atoms, 25 k-points, further k-points of its own for the field's response): 87 s on 16 vCPUs (AMD EPYC)."]}}